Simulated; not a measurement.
{"formula": "Mo2Sb2O11", "space_group": "R-3m", "property": "refractive index and optical absorption", "method": {"name": "r²SCAN+rVV10 by independent particles, moved to HSE06's gap, without excitons, local fields, phonons or spin–orbit coupling", "program": "dft", "known_error": "In our tests on 54 crystals with direct gaps over 1.2 eV, it missed the refractive index measured below the gap by 3% on average, while Abbe numbers were about a quarter too high, and absorption near the edge was often only half the measured."}, "notes": ["Local fields would lower the index and the absorption most for light polarised perpendicular to its layers. In our tests on four layered semiconductors, that index less the one within the layers was 0.2 to 0.6 too high, so a large birefringence may be half the real one, and a small one many times too small or of the wrong sign. If p, d or f levels of Sb form a band edge, spin–orbit coupling mixes them, which can brighten a weak or forbidden transition, though not one that parity forbids, and can shrink the spread between polarisations.", "The onsets share the error of HSE06's gap. In our tests on 25 oxides of early transition metals to which it gave 2 to 4 eV, HSE06 missed the measured gap, mostly an edge of absorption, by 0.4 eV on average, and was usually too wide.", "Coordinates of k are in the reciprocal axes of the conventional cell.", "The remaining notes are on the crystal's structure and ground state.", "The gap in r²SCAN+rVV10 is typically 20 to 30% too narrow, by our tests."], "values": {"refractive_index_at_long_wavelengths": 1.94, "electronic_permittivity": 3.77, "refractive_index_at_589_nm": 1.99, "refractive_index_at_589_nm_by_polarisation": {"across c": 1.98, "along c": 2.02}, "birefringence_at_long_wavelengths": 0.038, "birefringence_at_589_nm": 0.034, "abbe_number": 24, "onset_of_direct_absorption_at_1_per_μm_eV": 3.97, "onset_above_band_gap_eV": 0.12, "onset_of_direct_absorption_at_10_per_μm_eV": 4.14, "direct_absorption_at_589_nm_per_μm": 0, "efficiency_of_an_ideal_solar_cell_0.5_μm_thick_by_direct_absorption_percent": 0.0}, "structure": {"cell": {"a": 5.604, "c": 24.797}, "sites": [["Mo", "6c", 0, 0, 0.3858], ["Sb", "6c", 0, 0, 0.1273], ["O", "6c", 0, 0, 0.3174], ["O", "9d", 0.5, 0, 0.5], ["O", "18h", 0.1592, 0.8408, 0.0756]], "relaxed_in": "r²SCAN+rVV10", "starting_structure": "a calculated one from the Open Quantum Materials Database"}, "ground_state": {"method": "r²SCAN+rVV10", "program": "dft", "energy_above_hull_meV_per_atom": 69, "magnetic_order": "none"}, "notes_on_the_results": {"notes": ["Every transition is moved up by 1.05 eV, which makes the least direct gap 3.86 eV, as in HSE06. That is also its band gap.", "The transition across r²SCAN+rVV10's least direct gap, at the zone-boundary point k = (0, 0, 1.5), is forbidden or nearly so: its Kane energy 2|p|²/m is under 0.01 eV. The first transition at that point whose mean Kane energy is 1 eV or more lies 0.12 eV higher.", "Some polarisation reaches 1 per μm at 3.96 eV, and at 4.63 eV all of them do, a spread of 0.67 eV. By axis, it is first reached at 3.96 eV across c and 4.63 eV along c.", "Up to 11 eV, the mean ε₂, smoothed, has peaks of 1.7 at 4.2 eV, 5.3 at 6.3 eV, 4.0 at 8.7 eV and 4.6 at 10.1 eV."]}, "run_times": {"this_property": ["HSE06 single point with band energies (15 atoms, 49 k-points, bands at 3 k-points): 24 s on 16 vCPUs (AMD EPYC).", "r²SCAN+rVV10 single point with independent-particle optics, 2 runs (15 atoms, 108 k-points): 29 s (1 k-point for the optics, 35 empty bands) and 9.0 min (58 empty bands) on 4 vCPUs (AMD EPYC).", "Together these used 44 vCPU-minutes."]}}